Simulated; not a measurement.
{"formula": "SrSbO3", "space_group": "P2_1/c", "property": "electric field gradients and quadrupole couplings", "method": {"name": "r²SCAN", "program": "dft", "known_error": "In our tests on 74 crystals, 83 quadrupole couplings of various elements lay typically 10% from the measured ones, and within 25% four times in five, though small ones can be far off."}, "notes": ["The gradients are for atoms at rest. Vzz is the tensor's principal value of largest size. A coupling is the size of eQVzz/h, for the isotope's tabulated quadrupole moment Q (Stone, IAEA, INDC(NDS)-0833, 2021). A site's number counts its element's sites in the structure's order.", "Spin–orbit coupling is left out, which can move the gradients at and beside Sb. In our tests it moved some heavy elements' by next to nothing, and Bi's in Bi₂Se₃ by over half.", "The remaining notes are on the crystal's structure and ground state.", "The gap in r²SCAN is typically 20 to 30% too narrow, by our tests."], "caution": "Some of these results are doubtful; see the notes after them.", "structure": {"cell": {"a": 5.834, "b": 5.922, "c": 10.116, "beta": 125.02}, "sites": [["Sr", "4e", 0.2402, 0.0406, 0.7499], ["Sb", "2a", 0, 0, 0], ["Sb", "2d", 0.5, 0, 0.5], ["O", "4e", 0.1436, 0.2249, 0.4526], ["O", "4e", 0.2321, 0.6957, 0.4571], ["O", "4e", 0.3188, 0.0269, 0.2338]], "relaxed_in": "r²SCAN", "starting_structure": "a guess, made by putting other elements into another crystal's structure, and relaxing or resizing it with learned potentials"}, "values": {"sites": {"Sr": {"Vzz_1e21_V_per_m2": -5.01, "asymmetry": 0.21, "isotope": "87Sr", "quadrupole_coupling_size_MHz": 36.9, "highest_NQR_line_MHz": 6.14}, "Sb1": {"Vzz_1e21_V_per_m2": 0.8, "asymmetry": 0.97, "Vzz_axis": "at 53° to its shortest bond (to O)", "isotope": "121Sb", "quadrupole_coupling_size_MHz": 10.5, "highest_NQR_line_MHz": 2.8}, "Sb2": {"Vzz_1e21_V_per_m2": -1.27, "asymmetry": 0.5, "Vzz_axis": "at 64° to its shortest bond (to O)", "isotope": "121Sb", "quadrupole_coupling_size_MHz": 16.7, "highest_NQR_line_MHz": 4.8}, "O1": {"Vzz_1e21_V_per_m2": 9.66, "asymmetry": 0.05, "isotope": "17O", "quadrupole_coupling_size_MHz": 5.98, "highest_NQR_line_MHz": 1.79}, "O2": {"Vzz_1e21_V_per_m2": 9.78, "asymmetry": 0.06, "isotope": "17O", "quadrupole_coupling_size_MHz": 6.05, "highest_NQR_line_MHz": 1.82}, "O3": {"Vzz_1e21_V_per_m2": 9.78, "asymmetry": 0.06, "isotope": "17O", "quadrupole_coupling_size_MHz": 6.05, "highest_NQR_line_MHz": 1.81}}}, "ground_state": {"method": "r²SCAN", "program": "dft", "energy_above_hull_meV_per_atom": 128, "magnetic_order": "none"}, "notes_on_the_results": {"notes": ["By Löwdin's projections, Sb1's p orbital along the axis of Vzz holds 0.59 electrons, and the two across it 0.60 each on average; Sb2's p orbital along the axis of Vzz holds 0.55 electrons, and the two across it 0.54 each on average. These counts move charge from anions to cations, so they compare only between sites with like neighbours, and to about 0.03 electron. In our tests an imbalance of under 0.2 electron followed the gradient poorly.", "Where the asymmetry is near 1, Vzz's sign and axis say little."]}, "run_times": {"this_property": ["r²SCAN single point with electric field gradients (20 atoms, 150 k-points): 9 s on 16 vCPUs (AMD EPYC).", "r²SCAN single point (20 atoms, 150 k-points): 13 s on 16 vCPUs (AMD EPYC).", "Together these used 5.9 vCPU-minutes."]}}